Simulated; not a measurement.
{"formula": "Nb3TeI3Cl4", "space_group": "P3m1", "property": "refractive index and optical absorption", "method": {"name": "r²SCAN+rVV10 by independent particles, moved to HSE06's gap, without excitons, local fields, phonons or spin–orbit coupling", "program": "dft", "known_error": "In our tests on 54 crystals with direct gaps over 1.2 eV, it missed the refractive index measured below the gap by 3% on average, while Abbe numbers were about a quarter too high, and absorption near the edge was often only half the measured."}, "notes": ["Local fields would lower the index and the absorption most for light polarised perpendicular to its layers. In our tests on four layered semiconductors, that index less the one within the layers was 0.2 to 0.6 too high, so a large birefringence may be half the real one, and a small one many times too small or of the wrong sign. If p, d or f levels of Te and I form a band edge, spin–orbit coupling mixes them, which can brighten a weak or forbidden transition, though not one that parity forbids.", "The onsets share the error of HSE06's gap. We have no test on such crystals, and in our tests on other compounds of early transition metals HSE06 was usually wider than the measured gap, mostly an edge of absorption, by 0.4 to 1.0 eV."], "caution": "Some of these results are doubtful; see the notes after them.", "structure": {"cell": {"a": 7.335, "c": 6.597}, "sites": [["Nb", "3d", 0.1333, 0.8667, 0], ["Te", "1a", 0, 0, 0.3164], ["I", "3d", 0.5024, 0.4976, 0.2416], ["Cl", "1b", "1/3", "2/3", 0.8132], ["Cl", "3d", 0.8387, 0.1613, 0.7667]], "relaxed_in": "r²SCAN+rVV10", "starting_structure": "a calculated one, made by putting other elements into a structure from the Materials Project or the Crystallography Open Database and relaxing it with the learned potential PET-OMat"}, "values": {"refractive_index_at_long_wavelengths": 2.74, "electronic_permittivity": 7.52, "refractive_index_at_589_nm": 2.99, "refractive_index_at_589_nm_by_polarisation": {"across c": 3.06, "along c": 2.84}, "birefringence_at_long_wavelengths": 0.453, "birefringence_at_589_nm": 0.224, "abbe_number": null, "onset_of_direct_absorption_at_1_per_μm_eV": 1.59, "onset_above_band_gap_eV": 0.02, "onset_of_direct_absorption_at_10_per_μm_eV": 1.85, "direct_absorption_at_589_nm_per_μm": 3.9, "efficiency_of_an_ideal_solar_cell_0.5_μm_thick_by_direct_absorption_percent": 30.1}, "ground_state": {"method": "r²SCAN+rVV10", "program": "dft", "energy_above_hull_meV_per_atom": 47, "magnetic_order": "none"}, "notes_on_the_results": {"notes": ["Every transition is moved up by 0.64 eV, which makes the least direct gap 1.59 eV, as in HSE06. That is also its band gap, to within 0.02 eV.", "The transition across r²SCAN+rVV10's least direct gap, at M, is weak: its Kane energy 2|p|²/m is 0.06 eV, as a mean over polarisations (0.09 across c and 0.01 along c). The first transition at that point whose mean Kane energy is 1 eV or more lies 2.68 eV higher.", "The polarisations' onsets lie close together: their spread, from where one reaches 1 per μm to where all do, is 0.02 eV.", "Up to 9 eV, the mean ε₂, smoothed by 0.1 eV, has 6 peaks, of which the lowest in energy and the most prominent are 3.3 at 1.9 eV, 5.1 at 2.4 eV, 8.2 at 3.7 eV and 6.7 at 4.3 eV.", "Light of 589 nm lies above the direct gap, so the index there is the real part of a complex one, which we haven't tested and which can change fast with the wavelength. The mean index doesn't rise from 656 nm to 486, where it is 3.12 and 2.62, so it has no Abbe number.", "Sunlight (AM1.5G) offers 26.4 mA/cm² above the band gap of 1.57 eV, of which a film 500 nm thick on a mirror, with no reflection at its front, absorbs 25.7. With only the radiative loss of a perfect absorber with that gap, a film's efficiency would be 30.1%.", "Spin–orbit coupling, which is left out, narrows the least direct gap by 0.09 eV, and may move the onsets by as much.", "The remaining notes are on the crystal's structure and ground state.", "At its size, the gap in r²SCAN+rVV10 is typically 20 to 40% too narrow, by our tests, and can be under half the real one."]}, "run_times": {"this_property": ["HSE06 single point with band energies (11 atoms, 4×4×4 k-mesh, bands at 7 k-points): 2.0 min on 16 vCPUs (Intel Xeon).", "r²SCAN+rVV10 single point with independent-particle optics (11 atoms, 150 k-points, 137 bands, k·p interpolation between the k-points): 85 s on 4 vCPUs (Intel Xeon).", "r²SCAN+rVV10 single point with independent-particle optics (11 atoms, 150 k-points, 1 k-point for the optics, 33 empty bands): 56 s on 4 vCPUs (Intel Xeon).", "Together these used 41 vCPU-minutes."]}}